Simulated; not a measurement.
{"material": "amorphous Ge₀.₇Ti₀.₃O₂ on 4H-SiC", "family": "amorphous insulators on GaN and silicon carbide", "design": {"channel": "4H-SiC", "host": "Ge", "guest": "Ti", "share": 0.3, "nitrogen": 0}, "what": "band alignment of amorphous Ge₀.₇Ti₀.₃O₂ on 4H-SiC(0001)", "method": "The line-up is the mean of 10 stacks in r²SCAN, and the insulator's edges are the median of 6 vibrating cells in dielectric-dependent PBE0. All were quenched with the learned potential PET-MAD. The channel's edges are HSE06's, with spin–orbit coupling. The code is our DFT code, but for the channel's lattice and spin–orbit shift and the permittivity, which are VASP's. The interfaces are abrupt, with no interlayer. A stack has a gap if r²SCAN gives it over 0.3 eV at its one k-point. The others are averaged in, and the barriers are unsound if they are the majority. The optical permittivity is from r²SCAN in VASP.", "check_against_measurements": {"summary": "Barriers for holes were compared with 18 photoemission values from three groups, mostly of simple oxides on GaN. A change of insulator within one group's values was 0.63 eV off, against 1.03 eV for predicting no change, but among the metal oxides alone it was hardly better than predicting no change. Barriers for electrons failed the same check (1.6 eV off, no better than no change), and oxynitrides, the interface's own dipole and the other properties are unchecked.", "properties": {"barrier for holes": {"bar": "missed, with an error in a change of 0.63 eV, where 0.5 was allowed and predicting no change gives 1.03", "least_change_taken_as_resolved": "0.65 eV"}}, "failed": {"barrier for electrons": "an error in a change of 1.63 eV, against a bar of 0.50 and 1.60 for predicting no change"}}, "known_limit": "Against 12 measured cases on GaN and SiC, ten of this method's conduction edges were within about 0.8 eV, as often high as low. MgO's was about 3 eV too low, and that of an oxide of Al and Ti 1.5 eV too high. So a change in the barrier for electrons between insulators was no better than predicting none.", "caveats": ["By our own rule, a cell is partly crystallised if its cations' strongest Bragg peak is over half a perfect crystal's. Glassy ones have 0.15 to 0.4 of it, and some lie between.", "The hybrid's gaps of these glasses can miss those of real films by about 2 eV either way. Silica's is 9.9 eV against a measured 8.9 (Afanas'ev and Stesmans, 2000), and MgO's barriers on GaN are 2.3 eV for holes and 0.1 for electrons, against a measured 1.2 and 2.8 (Supardan and colleagues, 2019)."], "percent_of_stacks_with_a_gap": 100.0, "channel_gap_ev": 3.137, "values": {"electron_barrier_ev": 0.649, "hole_barrier_ev": 3.026, "insulator_gap_ev": 6.812, "density_g_cm3": 3.345, "optical_permittivity": 2.861}, "standard_errors_of_sampling": {"electron_barrier_ev": 0.147, "hole_barrier_ev": 0.126, "insulator_gap_ev": 0.169, "density_g_cm3": 0.059, "optical_permittivity": 0.072}, "partly_crystallised_but_counted_with_the_rest": {"stacks": "0 of 10", "cells_of_the_glass": "0 of 6"}, "definitions": "The barrier for holes is the channel's valence edge less the insulator's, and that for electrons is the insulator's conduction edge less the channel's. By our own rule, the glass's valence edge passes over one filled level for every 20 anions, which in oxides usually puts it 0.2 to 0.7 eV under the highest, and with nitrogen can put it further. Its conduction edge passes over up to as many empty levels that are spread over fewer than ten atoms.", "run_times": ["r²SCAN and HSE06 on the channel's crystal in our DFT code (8 atoms): 8 s on 16 vCPUs (Intel Xeon).", "melt, quench and vibrations of the glass with PET-MAD, 6 runs (111 atoms): 2,378 to 5,101 s each on 4 vCPUs (AMD EPYC).", "r²SCAN relaxation of the glass in our DFT code, 6 runs (111 atoms): 291 to 815 s each on 16 vCPUs (Intel Xeon).", "levels of the glass in our DFT code, once with HSE06 and twice with dielectric-dependent PBE0, 6 runs (111 atoms): 622 to 1,038 s each on 16 vCPUs (Intel Xeon).", "melt and quench of the insulator on the channel with PET-MAD, 10 runs (282 atoms): 1,176 to 2,653 s each on 16 vCPUs (AMD EPYC).", "r²SCAN relaxation of the stack in our DFT code, 10 runs (378 atoms): 269 to 548 s each on 16 vCPUs (Intel Xeon)."]}